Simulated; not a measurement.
{"title": "A matched pair for the selective deposition of HfO₂: HfCl₄, with no inhibitor, on Cu(111) and on dried SiO₂", "precursor": "HfCl₄ [hafnium tetrachloride]", "series": ["Selective deposition: each precursor, with no inhibitor, on two surfaces. The first is bare Cu(111), and the second is dried amorphous SiO₂, with strained, exposed Si and 1.4 free OH per nm²", "Selective deposition: HfCl₄ [hafnium tetrachloride], with no inhibitor, on two surfaces. The first is bare Cu(111), and the second is each member in turn"], "method": "Plane-wave PAW DFT, on periodic slabs. Learned potentials quenched any glass and proposed the poses and paths, and r²SCAN+rVV10 refined the lowest, so it gives the structures, bond lengths and charges. The other functionals' energies are single points on those structures, with hybrids only where the slab has a gap. A lower pose or path may exist, and only a few sorts of first reaction were searched.", "known_errors": "Such calculations failed our test of whether they predict a measured selectivity. A kinetic rule, which we fixed beforehand, turned their energies into a call of growth on one surface, on the other, or with no selectivity. It was right for 22 of 50 published cases (44%), where always saying “no selectivity” is right for 25. Of the 25 selective cases it got 6 and had 3 backwards, and it called 9 of the other 25 selective. Where all the functionals agreed it was right for 19 of 38. On 24 further cases it got 11, as does that same guess. This tests the slabs, the energies and that rule together, and says nothing of any one energy's accuracy. The simpler comparisons of rates that are given here weren't tested themselves, and neither they nor the methods' agreement should be read as a forecast of whether or where a film grows. Each surface is one small, ideal patch, which is taken to stay as it is. A rate is that of the most reactive site that was found, however scarce, so a face with few such sites can seem as reactive as one with many. Steps, grain boundaries, dirt, later reactions, the precursor's decomposition in the gas and the growth of nuclei are left out, so a ratio of first steps' rates isn't a film's selectivity. This method's transition states missed our check against measurements: r²SCAN+rVV10 put 18 of 19, mostly of small molecules on silicon and metals, lower against the gas than experiments do, and was off by 0.38 eV on average (76% of their mean size, or 3.7 decades in a rate at 250 °C), and rev-vdW-DF2 by 0.30 eV (59%). A second check judged r²SCAN+rVV10's mean errors by pass marks that we fixed beforehand. Its measurements are mostly of small molecules, and its desorptions mostly of weakly bound ones, near 200 K. The 55 free-energy barriers to desorption from metals were 22% off, mostly too high, which passes, but is no better than guessing one value for all (rev-vdW-DF2 was 30% off, mostly too low, and misses). Without Au and Ag r²SCAN+rVV10's error is 32%, which would miss. The 31 on bare oxides and graphite were 18% off, which passes (rev-vdW-DF2 was 29% off, and misses). The 20 prefactors of desorption were 1.5 decades off, mostly too high, which only just passes, but is no better than guessing one value for all. The 16 free-energy barriers to a first reaction on metals were 26% off, mostly too low, which misses (rev-vdW-DF2 was 26% off, mostly too low, and misses). The 14 free-energy barriers to a layer's decomposition on metals were 51% off, mostly too high, which misses, and is no better than guessing one value for all (rev-vdW-DF2 was 50% off, and misses). The worst was four times too high, in a perfect layer that left its fragments no free site, and 3 more layers gave no value. The 10 chances that a precursor reacts at a collision were 4.2 decades off, too high in 8, which misses, and is no better than guessing one value for all (rev-vdW-DF2 was 4.0 decades off, too high in 8, and misses). About half of those references are our estimates from the dose that saturates a face, whereas the calculation is for its best site. The 12 chances that H₂ or CH₄ reacts at a collision with a metal were 1.6 decades off, too high in 12, which passes (rev-vdW-DF2 was 1.0 decades off, too high in 10, and passes). The 43 full layers' densities were 27% off, which misses. On metals the outcome was right for 42 of 43 molecules that react on heating, and 18 of 27 that leave whole, which misses. Another 5 of its slowest cases hadn't ended. No rate was checked for a precursor of Mo, Ru or Hf, on a native oxide, or for any precursor on a layer. The dried SiO₂ slab isn't in its lowest form. The values here count from the slab as it was prepared, unless they say otherwise. ", "definitions": "Energies are electronic ones, in eV, with no zero-point term. A binding energy, a top and a reaction energy count from the surface and the molecule apart, and are negative where they lie lower. A reaction's top is its highest saddle, or what stands in for one, and its products may lie higher still. Its barrier is that top above the whole molecule's bound state, as it's given. No barrier was searched between that state and the gas or a path's start, so the desorption barrier is taken as the binding's size. A reaction's values are those of the site where its path was followed, and its product may lie lower at another. A table of the fastest reaction's rates takes each method's own fastest at each temperature. A star marks what is bound to the surface, and ·H a molecule or ligand that has taken up a hydrogen.", "rates": {"about": "Rates are by transition-state theory, from each named method's energies on r²SCAN+rVV10's structures, with a value for each temperature. The spread is the range of the methods' logarithms. rev-vdW-DF2 and optB88-vdW are close kin, so their agreement shows little. Gases are ideal, with their translation, rigid rotation, symmetry number and spin. Calculated vibrations are r²SCAN+rVV10's harmonic ones, of the whole molecule and of the surface's light atoms that it engages. A small imaginary one counts as real, and any under 50 cm⁻¹ is raised to that. Estimated vibrations come from a rule of ours, which turns a gas's rigid motions into soft vibrations and is fitted to calculated ones, so their prefactors are only typical ones. On 919 calculated states, most of them outside that fit, it misses the free energy's thermal part by 12% on average (about 13-fold in a rate at 280 °C), and by far more with bulky ligands, so it's shifted to match a like calculated state where there is one. Every site is taken to cover 0.2 nm², to match the calculated one, to ignore its neighbours and to trap each molecule that strikes it while it's empty. Desorption follows from that by detailed balance. “At once” marks a constant over kT/h, about 10¹³ s⁻¹, where this theory fails and no spread is given. A reaction's rate is how fast an unreacted site is converted for good, if that were its only reaction. A product can fall back until its by-product leaves, or until a further step uses it up, which is assumed to take a second. Only the time that a site spends unreacted is counted, unless a reaction's note says otherwise, so a rate can exceed that step's. The rate includes the wait for a molecule, so it can't exceed the collisions, and methods that all reach that limit may still differ on the barrier. Tunnelling, other conformers and a weakly bound molecule's free gliding are left out, so the spread isn't the whole error. These are single steps on an ideal face, and not rates of growth.", "celsius": [150, 250, 350], "pressures_Pa": {"precursor": 10}}, "surfaces": {"Cu(111)": {"is": "bare Cu(111)", "work_function_eV": {"r²SCAN+rVV10": 4.93}}, "dried SiO₂": {"is": "dried amorphous SiO₂, with strained, exposed Si and 1.4 free OH per nm²", "note": "This is one patch of 1.5 nm² of one glass, whose sites differ from each other and from other patches'. It has strained small rings, and hollows about 5 Å deep. Its two silanols are a vicinal pair, with no hydrogen bond. One top Si is strongly flattened, and may be unusually reactive.", "slab's_band_edges_from_the_vacuum_eV": {"r²SCAN+rVV10": {"highest_filled": -8.0, "lowest_empty": -2.2}, "HSE06-D3(BJ)": {"highest_filled": -8.93, "lowest_empty": -2.02}}}}, "precursor_on_the_clean_surfaces": {"Cu(111)": {"cell": "0.88 nm², 64 atoms before the gas, 4×4 k-points and 510 eV", "whole_molecule": {"held_by": "4 bonds between its Hf and the face's Cu and 3 bonds between its Cl and the face's Cu", "shortest_distances_Å": {"its Hf to the face's Cu": 2.51, "its Cl to the face's Cu": 2.43}, "its_most_stretched_bond": "Hf–Cl, by 8%", "bader_charge_of_the_bound_molecule_e": -0.3, "binding_energy_eV": {"r²SCAN+rVV10": -1.24, "rev-vdW-DF2": -0.72, "optB88-vdW": -0.78, "spread": "0.52 eV (42%)"}, "vibrations": "calculated", "desorption": {"log10_prefactor_per_second_at_250_C": 16.5, "log10_rate_constant_per_second": {"r²SCAN+rVV10": [3.0, 5.6, 7.4], "rev-vdW-DF2": [9.2, 10.6, 11.6], "optB88-vdW": [8.5, 10.1, 11.1], "spread": [6.2, 5.0, 4.2]}}}, "fastest_reaction_by_r²SCAN+rVV10_at_250_C": {"equation": "HfCl₄ → HfCl₃* + Cl*", "doubts": ["Some of these results are doubtful; see the notes after them."], "sort": "scission of its Hf–Cl bond", "lengths_at_its_top_Å": {"Hf–Cl, parting": 2.95}, "bader_charge_of_the_gas's_atoms_at_its_end_e": -0.21, "barrier_eV": {"r²SCAN+rVV10": 0.13, "rev-vdW-DF2": 0.08, "optB88-vdW": 0.08, "spread": "0.05 eV (38%)"}, "top_eV": {"r²SCAN+rVV10": -1.11, "rev-vdW-DF2": -0.64, "optB88-vdW": -0.7, "spread": "0.47 eV (42%)"}, "reaction_energy_eV": {"r²SCAN+rVV10": -1.19, "rev-vdW-DF2": -0.71, "optB88-vdW": -0.77, "spread": "0.48 eV (40%)"}, "vibrations": "calculated", "log10_prefactor_per_second_at_250_C": 12.8, "notes_on_the_results": {"doubts": ["By r²SCAN+rVV10 at 250 °C its product mostly falls back, so its rate rests on the assumed further step, and would be higher if that is quicker, as when its parts move apart on the metal or one of them desorbs."]}}, "log10_rate_of_the_fastest_reaction_per_site_per_second": {"r²SCAN+rVV10": [0.0, -1.4, -3.1], "rev-vdW-DF2": [-4.6, -6.1, -7.0], "optB88-vdW": [-3.9, -5.5, -6.5], "spread": [4.6, 4.7, 3.9]}}, "dried SiO₂": {"cell": "1.45 nm², 95 atoms before the gas, 1×1 k-points and 540 eV", "whole_molecule": {"held_by": "1 bond between its Hf and the face's O and 2 hydrogen bonds between its Cl and the face's H", "shortest_distances_Å": {"its Hf to the face's O": 2.3, "its Cl to the face's H": 2.4}, "bader_charge_of_the_bound_molecule_e": -0.02, "binding_energy_eV": {"r²SCAN+rVV10": -1.23, "rev-vdW-DF2": -1.0, "optB88-vdW": -1.25, "HSE06-D3(BJ)": -1.35, "ωB97M-V": -1.3, "spread": "0.35 eV (28%)"}, "vibrations": "calculated", "desorption": {"log10_prefactor_per_second_at_250_C": 17.1, "log10_rate_constant_per_second": {"r²SCAN+rVV10": [3.9, 6.4, 8.1], "rev-vdW-DF2": [6.5, 8.6, 9.9], "optB88-vdW": [3.5, 6.2, 7.9], "HSE06-D3(BJ)": [2.3, 5.2, 7.1], "ωB97M-V": [2.9, 5.7, 7.5], "spread": [4.2, 3.4, 2.8]}}}, "fastest_reaction_by_r²SCAN+rVV10_at_250_C": {"equation": "HfCl₄ → HfCl₃* + Cl*, opening one of the face's Si–O bonds", "doubts": ["Some of these results are doubtful; see the notes after them."], "sort": "scission of its Hf–Cl bond", "lengths_at_its_top_Å": {"Hf–Cl, parting": 2.45, "O–Si, parting": 3.19, "Hf–O, forming": 1.95, "Cl–Si, forming": 2.91}, "bader_charge_of_the_gas's_atoms_at_its_end_e": -0.16, "barrier_eV": {"r²SCAN+rVV10": 0.24, "rev-vdW-DF2": 0.4, "optB88-vdW": 0.39, "HSE06-D3(BJ)": 0.26, "ωB97M-V": 0.23, "spread": "0.17 eV (71%)"}, "top_eV": {"r²SCAN+rVV10": -0.98, "rev-vdW-DF2": -0.6, "optB88-vdW": -0.86, "HSE06-D3(BJ)": -1.09, "ωB97M-V": -1.07, "spread": "0.49 eV (50%)"}, "reaction_energy_eV": {"r²SCAN+rVV10": -2.96, "rev-vdW-DF2": -2.61, "optB88-vdW": -2.88, "HSE06-D3(BJ)": -3.22, "ωB97M-V": -2.95, "spread": "0.61 eV (21%)"}, "vibrations": "calculated", "log10_prefactor_per_second_at_250_C": 12.9, "notes_on_the_results": {"doubts": ["One of its bonds parts where no saddle was located, so its saddle is that of another stage."]}}, "log10_rate_of_the_fastest_reaction_per_site_per_second": {"r²SCAN+rVV10": [4.2, 4.1, 4.1], "rev-vdW-DF2": [4.1, 4.0, 3.6], "optB88-vdW": [4.2, 4.1, 4.1], "HSE06-D3(BJ)": [4.2, 4.1, 4.1], "ωB97M-V": [4.2, 4.1, 4.1], "spread": [0.1, 0.1, 0.5]}, "other_reactions": [{"equation": "O–H* + HfCl₄ → O–HfCl₃* + HCl", "doubts": ["Some of these results are doubtful; see the notes after them."], "r²SCAN+rVV10": {"top_eV": -0.32, "reaction_energy_with_the_by_product_in_the_gas_eV": -0.32}, "notes_on_the_results": {"doubts": ["Another proposed path, which might be lower, came to nothing in DFT."]}}, {"equation": "HfCl₄ → HfCl₃* + Cl*", "doubts": ["Some of these results are doubtful; see the notes after them."], "r²SCAN+rVV10": {"top_eV": -0.21, "reaction_energy_eV": -2.37}, "notes_on_the_results": {"doubts": ["Its path passes through a minimum at -1.54 eV in r²SCAN+rVV10, and its rate includes the wait there, with another state's vibrations standing in for that minimum's."]}}]}}, "comparison": {"about": "These are calculated steps on ideal slabs, and no forecast of whether or where a film grows, even where the methods agree. A rule that we built on such steps called 22 of 50 published cases of selective deposition rightly (44%), where always saying “no selectivity” gets 25. What follows comes from the same states as the rates above. The precursor's uptake is how often an empty site gains it for at least a second. Where the bound molecule stays that long, every collision is assumed to count, less any that a calculated saddle before that state turns back. Otherwise it's the collisions times the chance of its likeliest reaction that leaves its central atom there. It has a range where a product can fall back or carry that atom off, or where the whole molecule, if it ignored its neighbours, would fill most sites but leaves within a second, as the further step that uses that state up takes a second or no time. Where r²SCAN+rVV10 has a by-product leave within that second, its calculated exit is the further step, and gives no range.", "log10_of_the_precursor's_uptake_on_Cu(111)_over_that_on_dried SiO₂": {"r²SCAN+rVV10": ["-3.0 to 0.0", "-5.5 to 0.0", "-7.2 to 0.0"], "rev-vdW-DF2": ["-8.8 to 0.0", "-10.1 to 0.1", "-10.7 to 0.3"], "optB88-vdW": ["-8.1 to 0.0", "-9.6 to 0.0", "-10.6 to 0.0"], "spread": [5.8, 4.6, 3.5]}, "at_250_C": "By r²SCAN+rVV10, on Cu(111) the precursor is taken up by reacting (HfCl₄ → HfCl₃* + Cl*), at about 10^-1 s⁻¹, or at about 10^4 s⁻¹ if that product, which can fall back, is used up at once. On dried SiO₂ the precursor is taken up by reacting (HfCl₄ → HfCl₃* + Cl*, opening one of the face's Si–O bonds), at about 10^4 s⁻¹. On dried SiO₂ part of that reaction's way has no calculated top, so the rate may be too high. Its calculated uptake is left undecided between the two by all 3 methods."}, "run_times": {"about": "Measured hours of all the calculations that this pair draws on, most of which other records share. A card is a GPU.", "programs": ["dft", "dft", "PET-MAD-S 1.6.0", "simple-dftd3 1.7"], "r²SCAN+rVV10": {"core_hours": 137.39}, "rev-vdW-DF2": {"core_hours": 12.13}, "optB88-vdW": {"core_hours": 11.04}, "HSE06-D3(BJ)": {"core_hours": 23.4}, "ωB97M-V": {"core_hours": 48.76}, "searches, and other runs": {"core_hours": 47.87, "card_hours": 0.05}}}